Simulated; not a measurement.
{"formula": "LiGa(NH2)4", "space_group": "P2_1", "property": "band gap", "method": {"name": "HSE06, without phonons or spin–orbit coupling, but for the values that name the coupling", "program": "dft"}, "caution": "The crystal's structure or ground state is in some doubt; see the notes after the results.", "values": {"band_gap_eV": 4.6, "gap_type": "direct", "valence_top_at": "Γ", "conduction_bottom_at": "Γ", "least_direct_gap_eV": 4.6, "band_gap_with_spin_orbit_eV": 4.6}, "structure": {"cell": {"a": 5.834, "b": 7.285, "c": 5.741, "beta": 103.85}, "sites": [["Li", "2a", 0.1173, 0, 0.3934], ["Ga", "2a", 0.3777, 0.2773, 0.65], ["N", "2a", 0.2382, 0.4879, 0.7594], ["N", "2a", 0.2409, 0.0613, 0.7626], ["N", "2a", 0.2459, 0.2539, 0.3113], ["N", "2a", 0.2841, 0.7793, 0.2825], ["H", "2a", 0.158, 0.0986, 0.8925], ["H", "2a", 0.113, 0.3463, 0.2558], ["H", "2a", 0.2484, 0.4864, 0.9386], ["H", "2a", 0.2206, 0.6612, 0.3386], ["H", "2a", 0.2147, 0.7814, 0.1019], ["H", "2a", 0.3191, 0.6066, 0.7314], ["H", "2a", 0.3726, -0.0228, 0.8502], ["H", "2a", 0.359, 0.2694, 0.2037]], "relaxed_in": "r²SCAN+rVV10", "starting_structure": "a calculated one from the Materials Project"}, "ground_state": {"method": "r²SCAN+rVV10", "program": "dft", "energy_above_hull_meV_per_atom": 6, "band_gap_eV": 3.51, "magnetic_order": "none"}, "notes_on_the_results": {"notes": ["Spin–orbit coupling doesn't change the gap in r²SCAN on this structure, and so is taken not to change HSE06's.", "The remaining notes are on the crystal's structure and ground state.", "The crystal lies 6 meV per atom above another structure of this formula, one from the Materials Project in space group P2_1/c."], "on_the_method": {"known_error": "In our tests on crystals other than halides to which it gave 4 to 6 eV, HSE06 missed 14 measured band gaps by 0.4 eV on average, nearly always too narrow, and 28 edges of absorption by as much, either way."}}, "run_times": {"this_property": ["HSE06 single point with band energies (28 atoms, 24 k-points, bands at 4 k-points): 18 s on 16 vCPUs (AMD EPYC).", "r²SCAN single point (28 atoms, 40 k-points): 11 s on 4 vCPUs (AMD EPYC).", "r²SCAN single point (28 atoms, 160 k-points): 8 s on 16 vCPUs (AMD EPYC).", "r²SCAN single point with band energies (28 atoms, 40 k-points, bands at 108 k-points): 12 s on 16 vCPUs (AMD EPYC).", "r²SCAN single point with band energies (28 atoms, 40 k-points, bands at 5 k-points): 11 s on 4 vCPUs (AMD EPYC).", "r²SCAN+SOC single point with band energies (28 atoms, 40 k-points, with a search for the band edges over many further k-points): 38 s on 16 vCPUs (AMD EPYC).", "Together these used 22 vCPU-minutes.", "Of these, the runs added for a study of the band edges with spin–orbit coupling (methods run: r²SCAN, r²SCAN+SOC) used 17 vCPU-minutes.", "A calculation may also rest on runs that weren't added for it."]}}